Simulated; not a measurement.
{"formula": "CaLaAgTeSe2", "space_group": "Cmcm", "property": "spin–orbit splittings at the band edges", "method": {"name": "r²SCAN with spin–orbit coupling", "program": "dft", "known_error": "In our tests on 11 semiconductors with no atom heavier than tellurium, r²SCAN's split-off energies were typically 5% under the measured ones (in Carrier and Wei, arXiv:cond-mat/0403409), while its gaps are usually too narrow, and its spin splittings have had only one test against measurement (Sakano et al., arXiv:1205.3005)."}, "notes": ["The bands, and so the gap, were made self-consistent with spin–orbit coupling, with no atom moved.", "The crystal has an inversion, which with time reversal keeps every level twofold, so no band's spins are split.", "Coordinates of k are in the reciprocal axes of the conventional cell.", "The remaining notes are on the crystal's structure and ground state.", "r²SCAN+rVV10 puts Cu's and Ag's filled d levels too high, so such a compound's gap is typically 0.6 to 1.1 eV too narrow, and can close."], "structure": {"cell": {"a": 4.207, "b": 14.008, "c": 11.598}, "sites": [["Ag", "4c", 0, 0.4822, 0.25], ["Ca", "4c", 0, 0.783, 0.25], ["La", "4a", 0, 0, 0], ["Te", "4c", 0, 0.1115, 0.25], ["Se", "8f", 0, 0.3603, 0.0781]], "relaxed_in": "r²SCAN+rVV10", "starting_structure": "a calculated one from the Open Quantum Materials Database"}, "values": {"r²SCAN_gap_without_the_coupling_eV": 1.47, "r²SCAN_gap_with_the_coupling_eV": 1.4, "valence_top_at": "zone-boundary point k = (0, 1, 0)", "conduction_bottom_at": "near k = (0, 0.75, 0)", "valence_spin_splitting_meV": 0, "valence_spin_splitting_coefficient_α_eV_Å": 0, "conduction_spin_splitting_meV": 0, "conduction_spin_splitting_coefficient_α_eV_Å": 0}, "ground_state": {"method": "r²SCAN+rVV10", "program": "dft", "energy_above_hull_meV_per_atom": 122, "magnetic_order": "none"}, "notes_on_the_results": {"notes": ["Without the coupling, neither edge is a threefold level that lies clear of the other bands, so no split-off energy is given."]}, "run_times": {"this_property": ["r²SCAN single point, 2 runs (12 atoms): 12 s (24 k-points) and 21 s (108 k-points) on 4 vCPUs (AMD EPYC).", "r²SCAN single point with band energies (12 atoms, 24 k-points, bands at 57 k-points): 14 s on 16 vCPUs (AMD EPYC).", "r²SCAN single point with band energies, 2 runs (12 atoms, 24 k-points): 13 s (bands at 12 k-points) and 14 s (bands at 8 k-points) on 4 vCPUs (AMD EPYC).", "r²SCAN+SOC single point with band energies (12 atoms, 24 k-points, with a search for the band edges over many further k-points): 21 s on 16 vCPUs (AMD EPYC).", "Together these used 13 vCPU-minutes."]}}